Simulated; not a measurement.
{"step": "AlH3Cl* → AlH3* + Cl*", "face": "Al₃Sc(111)", "about": "Part of a network of reactions for the thermal atomic layer deposition of Al3Sc on itself. The slab was cut from the crystal at rev-vdW-DF2's lattice (a = 4.094 Å), and is 7.3 Å thick, with its lowest 50% of atoms held and Al and Sc outermost. In rev-vdW-DF2 it had the lowest surface energy of 9 endings of 5 low-index faces that aren't polar, each in its smallest cell, at chemical potentials midway between those of the film's equilibria with its two neighbouring solids. In rev-vdW-DF2's tests of this slab with Cl, CO and an adatom, a finer k-mesh than the energies' moved an energy of adsorption by up to 0.03 eV (2.3%), a wider cell (where the site was the same) by 0.04 eV (2.8%), and more held layers by 0.11 eV (7.6%), where the percentages are of those energies' mean size.", "method": "Plane-wave PAW DFT in our DFT code. rev-vdW-DF2 made the structures and vibrations, from starts that learned potentials proposed, and r²SCAN+rVV10, optB88-vdW and RPBE are single points on those structures. optB88-vdW is close kin to rev-vdW-DF2, so their agreement shows little, and RPBE has no dispersion, so it binds large fragments too weakly. A star marks what is adsorbed. Each fragment is alone in its cell on a clean face, where a film that grows is crowded and rough. Energies are electronic, with no zero-point energy unless they say so. The slab is Al48Sc16, with its lowest 32 atoms held, in a cell of 1.16 nm² by 25 Å, with a dipole correction. Its k-mesh is 2×2 shifted for structures and 3×3 shifted for energies, which are extrapolated from a Gaussian smearing of 0.2 eV. Each energy had a search for lower electronic states. rev-vdW-DF2's also tested for a magnet, and the other methods have spin only where it found one. Wavenumbers are with the slab held still, so by the reduced mass the stretch of a bond to one of its atoms is too low, by up to about half where that atom is much the lighter. Reactants and products are each at their lowest found, and apart, from runs that aren't among those timed here. Atoms count as bonded within 1.22 times the sum of their covalent radii plus 0.1 Å, and hollows of different stacking aren't told apart.", "search": "The learned potential PET-MAD began 18 scans and 40 guesses with the bonds half made, and refined the lowest, which it also tried at 24 other places. Another learned potential climbed from 32 copies of the lowest tops. DFT tried 2 of the lowest paths, and a lower one may exist. Moves between sites and conformers are taken to be faster than the step. One calculator jumped between all these structures, which is the likely cause of any warning on its trajectory's energy.", "known_errors": ["Against 15 barriers of small molecules on Ru, Rh, Ir and NiAl, derived from measurements (three are those of functionals that match molecular beams, one of them RPBE), the mean absolute error was 0.41 eV (46% of the mean size) in rev-vdW-DF2, 0.50 (55%) in r²SCAN+rVV10, 0.35 (39%) in optB88-vdW and 0.16 (18%) in RPBE. On average rev-vdW-DF2 put the 7 from the gas 0.56 eV (77%) too low, the 5 splittings on the surface 0.29 eV (31%) too low and the 3 recombinations 0.28 eV (22%) too high. In rev-vdW-DF2, 29 differences between them of over 0.2 eV (0.87 on average) were 58% off, and 86% had the right sign. So rev-vdW-DF2 missed our pass mark (0.2 eV and 25%, with differences under 50% off and 85% right in sign). RPBE met it. Trends between faces are barely tested. No measured case had a halogen, a precursor or a large ligand, or was on Mo or a silicide.", "In all 26 whole reactions that were checked against tabulated enthalpies (of metal halides, carbonyls and RuO₄), all four methods put the way from the gaseous precursor to the film too far uphill, by a mean 1.6 to 1.9 eV a molecule (47% to 57% of the mean size). Their spread doesn't show this error, and how it's shared among the steps is unknown.", "A random 162 steps were searched again on PET-MAD alone, about three times as hard and from another seed. In rev-vdW-DF2 its top was over 0.1 eV lower (about 14% of a typical barrier) in 24, and that much higher in 11. Only 10 of the lower ones were converged saddles that lead to the products, and those were at most 0.5 eV lower.", "As a test of the program alone, VASP made r²SCAN+rVV10 single points on the same structures for 1099 steps of smaller fragments without spin. Its barriers differed from our DFT code's by a mean 0.004 eV (0.6% of their mean size), and by at most 0.03."], "outcome": "The top is a saddle that was converged on DFT's forces, with a negative curvature along its mode. DFT relaxations from its two sides gave the structures before and after it. Those could stop at 0.05 eV/Å, so either may be a shelf and no true minimum.", "top_above_the_reactants_eV": {"optB88-vdW": 0.28, "RPBE": 0.34}, "reaction_energy_eV": {"rev-vdW-DF2": -0.41, "r²SCAN+rVV10": -0.45, "optB88-vdW": -0.34, "RPBE": -0.23, "range": "0.22 eV, 62% of their mean size (0.11 eV without RPBE)", "signs": "agree"}, "rates": {"about": "By transition-state theory, at kT/h over the highest in free energy of the top and the two sides, with no tunnelling, diffusion or count of equivalent paths. Where two fragments meet, a constant is per site, and is to be multiplied by both coverages. The adsorbate's atoms vibrate harmonically on a rigid slab, with imaginary modes and those under 50 cm⁻¹ raised to that, which understates the entropy of what is loosely bound.", "°C": [200, 300, 400], "forward": {"rev-vdW-DF2_zero_point_change_to_the_top_eV": -0.01, "rev-vdW-DF2_prefactor_over_the_top_at_300_°C_per_s": "1.1e+12", "log10_rate_constant_per_s": {"rev-vdW-DF2": [9.5, 10.0, 10.3], "r²SCAN+rVV10": [9.4, 9.9, 10.2], "optB88-vdW": [9.2, 9.7, 10.1], "RPBE": [8.6, 9.2, 9.6], "range": [0.9, 0.8, 0.7], "range_without_RPBE": [0.3, 0.3, 0.2]}}, "backward": {"rev-vdW-DF2_zero_point_change_to_the_top_eV": 0.02, "rev-vdW-DF2_prefactor_over_the_top_at_300_°C_per_s": "2.0e+12", "log10_rate_constant_per_s": {"rev-vdW-DF2": [5.0, 6.3, 7.2], "r²SCAN+rVV10": [4.5, 5.9, 6.8], "optB88-vdW": [5.5, 6.7, 7.5], "RPBE": [6.1, 7.1, 7.9], "range": [1.6, 1.2, 1.1], "range_without_RPBE": [1.0, 0.8, 0.7]}}}, "in_rev-vdW-DF2": {"apart": {"AlH3Cl*": "Al to 1 Sc; H to 1 Sc; H to 1 Al and 1 Sc", "AlH3*": "Al to 2 Al and 1 Sc; H to 1 Sc; H to 1 Al and 1 Sc", "Cl*": "Cl to 1 Al and 1 Sc"}, "along_the_path": {"before": {"eV_against_the_top_on_the_structures_mesh": -0.11, "parting_Al1–Cl2_Å": 2.24, "bonded": "Al to 1 Al and 1 Sc; Cl to 1 Al; H to 1 Al; H to 1 Sc"}, "top": {"eV_against_the_top_on_the_structures_mesh": 0.0, "parting_Al1–Cl2_Å": 2.39, "bonded": "Al to 2 Al and 1 Sc; Cl to 1 Al; H to 1 Al; H to 1 Sc"}, "after": {"eV_against_the_top_on_the_structures_mesh": -0.56, "parting_Al1–Cl2_Å": 3.88, "bonded": "Al to 2 Al and 1 Sc; Cl to 1 Al and 1 Sc; H to 1 Al; H to 1 Sc"}}, "at_the_top": {"bonds_to_the_slab_Å": {"Al1–Al(s)": [2.81, 2.99], "Al1–Sc(s)": [3.04], "Cl2–Al(s)": [2.55], "H3–Al(s)": [1.77], "H4–Sc(s)": [2.0]}, "own_bonds_Å": {"Al1–Cl2": 2.39, "Al1–H3": 1.75, "Al1–H4": 1.67, "Al1–H5": 1.58}, "bader_charge_e": -1.04, "bader_charges_e": {"Al1": 2.13, "Cl2": -0.87, "H3": -0.85, "H4": -0.76, "H5": -0.68}, "work_function_eV": {"clean": 4.43, "with_it": 4.76}, "d_band_centre_of_the_bonded_atoms_when_clean_eV": 1.95, "largest_move_of_a_slab_atom_Å": 0.16, "wavenumbers_cm-1": "79i 74 113 134 164 245 343 448 476 587 1035 1104 1302 1563 1883", "structure_Å": "Al1 0.00 0.00 2.35; Cl2 -0.32 -2.37 2.29; H3 -1.48 0.77 1.82; H4 1.42 0.68 1.79; H5 -0.07 0.20 3.92; Sc(s) 1.47 0.75 -0.20; Al(s) -1.46 0.70 0.05; Al(s) 0.02 -1.67 -0.14"}}, "run_times": ["a search for a fragment's poses with the learned potential PET-MAD (69 atoms): 195 s on 16 vCPUs (AMD EPYC).", "a search for a step's saddles with the learned potential PET-MAD (69 atoms): 945 s on 16 vCPUs (AMD EPYC).", "rev-vdW-DF2 search for a saddle and its ends in our DFT code, with the learned potential PET-MAD choosing the steps, 2 runs (69 atoms): 393 to 404 s each on 16 vCPUs (AMD EPYC).", "rev-vdW-DF2 relaxation of a slab in our DFT code (64 atoms): 17 s on 16 vCPUs (AMD EPYC).", "rev-vdW-DF2 single point on a slab in our DFT code, with a search for lower electronic states, 3 runs (64 to 69 atoms): 14 to 177 s each on 16 vCPUs (AMD EPYC).", "r²SCAN+rVV10 single point on a slab in our DFT code, with a search for lower electronic states, 2 runs (64 to 69 atoms): 59 to 89 s each on 16 vCPUs (AMD EPYC).", "optB88-vdW single point on a slab in our DFT code, with a search for lower electronic states, 2 runs (64 to 69 atoms): 23 to 52 s each on 16 vCPUs (AMD EPYC).", "RPBE single point on a slab in our DFT code, with a search for lower electronic states, 2 runs (64 to 69 atoms): 12 to 28 s each on 16 vCPUs (AMD EPYC).", "searches for saddles and their ends with a learned potential, and not DFT (69 atoms): 19 s on one shared H100.", "rev-vdW-DF2 force constants of an adsorbate by finite differences in our DFT code (69 atoms): 270 s on 16 vCPUs (AMD EPYC)."]}